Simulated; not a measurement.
{"formula": "CsGdMgTe3", "space_group": "Cmcm", "property": "relaxed structure and formation energy", "method": {"name": "r²SCAN+rVV10", "program": "dft"}, "notes": ["A learned potential took the relaxation's first steps, and DFT finished it. No distortion of lower symmetry was looked for, except any that an order of spins or orbitals brings, so the crystal may be unstable against one.", "The values with spin–orbit coupling rest on a further run, with no atom moved and the spins started along c. All the others leave it out.", "The hull is built from a list of measured and predicted phases of these elements, in the same method. Most of those were relaxed by a learned potential and then loosely by DFT, which in a few left the potential's cell as it was.", "A label such as Te1 counts that element's sites, in the structure's order.", "The formation energy is relative to bcc Cs, ferromagnetic hcp Gd, hcp Mg and trigonal Te.", "Our list of phases has no other structure of this formula, so none was compared.", "Its gap is called direct or indirect in the zone of the magnetic cell, which is twice as large as the crystal's primitive cell and folds its bands.", "The gap in r²SCAN+rVV10 is typically 20 to 30% too narrow, by our tests.", "With spin–orbit coupling a gap in r²SCAN+rVV10 is usually too narrow, so it needn't be nearer the real one than the gap without.", "r²SCAN+rVV10 can choose the wrong magnetic order, or give one to a crystal that really has none."], "caution": "Some of these results are doubtful; see the notes after them.", "values": {"formation_energy_eV_per_atom": -1.454, "energy_above_hull_meV_per_atom": 0, "cohesive_energy_eV_per_atom": 3.85, "band_gap_eV": 1.98, "gap_is_direct": false, "least_direct_gap_eV": 2.02, "density_g_per_cm3": 5.14, "volume_Å3_per_atom": 37.52, "magnetic_order": "antiferromagnetic", "kind_of_order_is_decided_in_this_method": true, "net_moment_μB_per_formula_unit": 0.0, "formation_energy_with_spin_orbit_eV_per_atom": -1.447, "band_gap_with_spin_orbit_eV": 1.63, "dimensions_of_bonding": 3, "is_polar": false, "nearest_neighbours_Å": {"Mg–Te": 2.75, "Gd–Te": 3.13, "Cs–Te": 3.82}, "neighbours": {"Cs": "8 Te (2 at 3.82, 4 at 3.94 and 2 at 4.11 Å)", "Gd": "6 Te (4 at 3.13 and 2 at 3.14 Å) [GdTe₆ octahedron]", "Mg": "4 Te (2 at 2.75 and 2 at 2.81 Å) [MgTe₄ tetrahedron, angles 107 to 118°]", "Te1": "2 Mg at 2.81 Å (107° apart), 2 Gd at 3.14 Å and 2 Cs at 3.82 Å", "Te2": "1 Mg at 2.75 Å, 2 Gd at 3.13 Å and 3 Cs (2 at 3.94 and 1 at 4.11 Å)"}, "shortest_distances_of_other_pairs_Å": {"Gd–Mg": 3.8}, "lowest_mixture_of_other_formulas": [{"formula": "CsGd3Te5", "space_group": "Pnma", "share_of_atoms": 0.5, "formation_energy_eV_per_atom": -1.655, "structure_is_by_analogy": true}, {"formula": "Cs2Mg3Te4", "space_group": "Ibam", "share_of_atoms": 0.5, "formation_energy_eV_per_atom": -1.228, "structure_is_from": "OQMD"}], "energy_above_that_mixture_meV_per_atom": -12}, "structure": {"cell": {"a": 4.534, "b": 16.693, "c": 11.898}, "sites": [["Cs", "4c", 0, 0.2558, 0.25], ["Gd", "4a", 0, 0, 0], ["Mg", "4c", 0, 0.5395, 0.25], ["Te", "4c", 0, 0.9397, 0.25], ["Te", "8f", 0, 0.3758, 0.5515]], "relaxed_in": "r²SCAN+rVV10", "before_relaxation": {"source": "a calculated one, made by putting other elements into a structure from the Materials Project or the Crystallography Open Database and relaxing it with the learned potential PET-OMat", "space_group": "Cmcm", "cell": {"a": 4.589, "b": 17.429, "c": 12.04}, "sites": [["Cs", "4c", 0, 0.2538, 0.25], ["Gd", "4a", 0, 0, 0], ["Mg", "4c", 0, 0.5335, 0.25], ["Te", "4c", 0, 0.9378, 0.25], ["Te", "8f", 0, 0.3823, 0.5543]]}}, "notes_on_the_results": {"notes": ["Through its 6 Te, Gd shares edges with 2 Gd and 4 Mg, and corners with 2 Gd (Gd–Te–Gd 143°). Through its 4 Te, Mg shares edges with 4 Gd, and corners with 2 Mg (Mg–Te–Mg 107°). That count leaves out Cs.", "The relaxed crystal is itself among the listed phases, one from Alexandria.", "Its band edges weren't searched for again with spin–orbit coupling, so its gap with that may be too wide."], "on_the_method": {"known_error": "On compounds with a large volume per atom in our tests, it missed measured formation enthalpies by 0.06 eV per atom and volumes by 1.7% on average. Its competing phases and elements may have used any of our builds. Put on one zero, their energies agreed within 0.13 meV per atom in nine of ten, but about one magnetic run in fifty ended in another state."}}, "run_times": {"relaxation_and_ground_state": ["r²SCAN+rVV10 single point, 8 runs (spin-polarised): from 13 s (12 atoms, 20 k-points, light settings) to 46 s (12 atoms, 24 k-points) on 4 vCPUs, summing to 2.7 min.", "r²SCAN+rVV10 single point, 5 runs (24 atoms, spin-polarised, light settings): from 9 s to 18 s (both of those: 12 k-points) on 16 vCPUs, summing to 61 s.", "r²SCAN+rVV10 relaxation, 3 runs (spin-polarised): from 17 s (12 atoms, 24 k-points, 7 steps) to 36 s (24 atoms, 48 k-points, 2 steps) on 16 vCPUs (AMD EPYC), summing to 74 s.", "r²SCAN+rVV10 single point with band energies, 3 runs (24 atoms, spin-polarised): from 22 s (8 k-points, bands at 11 k-points) to 85 s (48 k-points, bands at 55 k-points) on 16 vCPUs (AMD EPYC), summing to 2.8 min.", "r²SCAN+rVV10+SOC single point with band energies (24 atoms, 8 k-points, bands at 11 k-points): 75 s on 16 vCPUs (AMD EPYC).", "Together these used 1.8 vCPU-hours."]}}